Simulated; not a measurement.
{"formula": "Ho4IrIn", "space_group": "F-43m", "property": "relaxed structure and formation energy", "method": {"name": "r²SCAN", "program": "our DFT code", "known_error": "On compounds of trivalent lanthanides with 4f in the core in our tests, it missed measured volumes by 1.5% and five formation enthalpies by 0.1 eV per atom on average. Its competing phases and elements may have used any of our builds. Put on one zero, their energies agreed within 0.13 meV per atom in nine of ten, but about one magnetic run in fifty ended in another state."}, "notes": ["A learned potential took the relaxation's first steps, and DFT finished it. No distortion of lower symmetry was looked for, except any that an order of spins or orbitals brings, so the crystal may be unstable against one.", "The values with spin–orbit coupling rest on a further run, with no atom moved. All the others leave it out. The coupling's change in the states at the Fermi level is from a coarse mesh of k-points, which in our tests left it up to 0.06 per eV per atom off.", "The hull is built from a list of measured and predicted phases of these elements, in the same method. Most of those were relaxed by a learned potential and then loosely by DFT, which in a few left the potential's cell as it was.", "The states at the Fermi level are averaged over about 0.1 eV.", "A label such as Ho1 counts that element's sites, in the structure's order.", "Our list of phases has no other structure of this formula, so none was compared.", "Ho is calculated as trivalent, with its 4f electrons held in the core, so their moment and levels are left out. Its PAW file is pslibrary's, regenerated with an added f projector that was set by agreement with VASP.", "Its values with spin–orbit coupling are our DFT code's without it, plus the changes that VASP finds in r²SCAN, since our DFT code can't add it with our PAW files that hold 4f electrons in the core."], "values": {"formation_energy_eV_per_atom": -0.687, "energy_above_hull_meV_per_atom": 2, "band_gap_eV": 0.0, "states_at_fermi_level_per_eV_per_atom": 0.59, "unenhanced_sommerfeld_coefficient_mJ_per_K2_per_mol_of_atoms": 1.38, "density_g_per_cm3": 10.37, "volume_Å3_per_atom": 25.79, "magnetic_order_without_4f_moments": "none", "formation_energy_with_spin_orbit_eV_per_atom": -0.692, "band_gap_with_spin_orbit_eV": 0.0, "states_at_fermi_level_with_spin_orbit_per_eV_per_atom": 0.54, "dimensions_of_bonding": 3, "is_polar": false, "nearest_neighbours_Å": {"Ho–Ir": 2.78, "In–In": 3.18, "Ho–In": 3.21}, "neighbours": {"Ho1": "3 Ir at 2.82 Å, 6 Ho (3 at 3.42 and 3 at 3.59 Å) and 3 In at 3.43 Å", "Ho2": "2 In at 3.21 Å, 10 Ho (2 at 3.42, 4 at 3.57 and 4 at 3.64 Å) and 2 Ir at 3.42 Å", "Ho3": "2 Ir at 2.78 Å (152° apart), 2 In at 3.44 Å and 10 Ho (4 at 3.57, 2 at 3.59 and 4 at 3.66 Å)", "Ir": "9 Ho (3 at 2.78, 3 at 2.82 and 3 at 3.42 Å)", "In": "3 In at 3.18 Å and 9 Ho (3 at 3.21, 3 at 3.43 and 3 at 3.44 Å) [icosahedron]"}, "lowest_mixture_of_other_formulas": [{"formula": "Ho8IrIn3", "space_group": "P6_3mc", "share_of_atoms": 0.667, "formation_energy_eV_per_atom": -0.613, "structure_is_by_analogy": true}, {"formula": "Ho5Ir3", "space_group": "P4/ncc", "share_of_atoms": 0.178, "formation_energy_eV_per_atom": -0.92, "structure_is_from": "the Materials Project"}, {"formula": "Ho5Ir2", "space_group": "C2/c", "share_of_atoms": 0.156, "formation_energy_eV_per_atom": -0.75, "structure_is_from": "the Materials Project"}], "energy_above_that_mixture_meV_per_atom": 2}, "structure": {"cell": {"a": 13.529}, "sites": [["Ho", "16e", 0.0987, 0.0987, 0.0987], ["Ho", "24f", 0.3096, 0, 0], ["Ho", "24g", 0.5588, 0.25, 0.25], ["Ir", "16e", 0.891, 0.891, 0.891], ["In", "16e", 0.333, 0.333, 0.333]], "relaxed_in": "r²SCAN", "before_relaxation": {"source": "a calculated one from the Materials Project", "space_group": "F-43m", "cell": {"a": 13.545}, "sites": [["Ho", "16e", 0.0988, 0.0988, 0.0988], ["Ho", "24f", 0.3096, 0, 0], ["Ho", "24g", 0.5588, 0.25, 0.25], ["Ir", "16e", 0.8909, 0.8909, 0.8909], ["In", "16e", 0.3332, 0.3332, 0.3332]]}}, "notes_on_the_results": {"notes": ["The formation energy is relative to hcp Ho (with weak ferromagnetic 5d moments in r²SCAN; another order or stacking of that metal may lie slightly lower), fcc Ir and tetragonal In.", "The relaxed crystal is itself among the listed phases, one from the Materials Project, and the Materials Project or the COD lists a sample in its space group.", "Formation energies here have false steps from one lanthanide to the next. The energy above the hull mostly cancels these steps. These calculations overstate the lanthanides' contraction.", "No lower state came from starting with parallel or opposed spins.", "In r²SCAN the crystal came out without moments, but a metal with much Ho can have a lower state with weak 5d moments, as the element has. Its formation energy, and any height above the hull, would then be slightly too high."]}, "run_times": {"relaxation_and_ground_state": ["The learned potential PET-OMat, first guess at the structure, which DFT may not use (24 atoms): 10 s on 4 vCPUs (AMD EPYC).", "Our DFT code, r²SCAN single point, 2 runs (24 atoms): 18 s (4×4×4 k-mesh, light settings) and 2.0 min (16 k-points, spin-polarised) on 4 vCPUs (AMD EPYC).", "Our DFT code, r²SCAN single point, 10 runs: from 19 s (24 atoms, 6×6×6 k-mesh) to 74 s (48 atoms, 32 k-points, spin-polarised, light settings) on 16 vCPUs (AMD EPYC), summing to 6.3 min.", "Our DFT code, r²SCAN relaxation, 2 runs (24 atoms): 15 s (3×3×3 k-mesh, 5 steps) and 20 s (4×4×4 k-mesh, 4 steps) on 16 vCPUs (AMD EPYC).", "Our DFT code, r²SCAN single point with band energies (24 atoms, 4×4×4 k-mesh, bands at 32 k-points): 26 s on 16 vCPUs (AMD EPYC)."]}}